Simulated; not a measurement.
{"material": "amorphous Ti₆₂Bi₁₇Te₂₁ oxide", "nominal_atomic_percent": {"Bi": 5.83, "O": 65.69, "Te": 7.2, "Ti": 21.27}, "how_its_cells_were_made": "The learned potential PET-MAD-S 1.6 cooled 6 melts of about 99 atoms (starting temperature 3000 to 3300 K) at 65 to 73 K/ps, with its pressure corrected to DFT's, to 45% of their starting temperature, and then to 300 K in a few ps. VASP, in r²SCAN+rVV10 without spin, then relaxed each glass's atoms and volume at 0 K. Springs kept the hot anions from pairing. So fast a quench leaves more disorder than a real glass has, and the composition may really crystallise or unmix.", "cells": 6, "density": {"method": "The volume that VASP's r²SCAN+rVV10 gave after the learned potential's quench.", "known_error": "It was 4% from the measured density (root mean square) in 45 oxide glasses and dense films.", "g_per_cm3": 5.21}, "thermal_conductivity": {"method": "Calculated by the harmonic theory of Allen and Feldman, in r²SCAN+rVV10 without spin, by our plane-wave PAW DFT code. That relaxed each cell's atoms again at its volume, to 0.003 eV/Å, and found its force constants by perturbation theory, at 500 eV and Γ. They were interpolated to 4×4×4 wavevectors, with the long-ranged forces of the Born charges. A mode's diffusivity sums its couplings to the others by the heat flux, and we gave that sum's delta function a Gaussian's standard deviation of 1.1 meV, which is four spacings of the lower half of the modes. The modes have Bose–Einstein statistics, and the structure is frozen at every temperature. Anharmonicity, the long free paths of sound waves, any electrons' heat and a film's interfaces are left out.", "known_error": "It usually reads low, and it failed its check on films. For about 55 bulk oxide glasses at room temperature, it gave a median 0.8 of the measured value, and 0.65 to 1.1 for eight in ten. About a quarter of those were measured as diffusivities, which we multiplied by our own heat capacities. For 19 oxide and nitride films the median was 0.8 too, but that range was 0.5 to 1.6, and it predicted the changes between one laboratory's films no better than assuming none. In–Zn and In–Ga–Zn oxides read 0.45 to 0.75, and no oxide of Hf or Zr could be checked. Other temperatures are nearly unchecked, and the cold values can be much lower still, as Si₃N₄'s was at 100 K.", "numerical_tests": "In tests on three to fourteen oxide cells each, other k-points, a higher cutoff or HSE06 moved the value at 300 K by under 2%. Twice the atoms moved Al₂O₃'s by 2%, and SiO₂'s by −1 ± 8%. VASP's force constants, with our own sum, agreed within 3% in two cells.", "cautions": ["Some of these results are doubtful; see the notes after them."], "at_300_k_w_per_m_k": 0.782, "its_standard_error_over_the_cells": 0.02, "by_cell_at_300_k_w_per_m_k": {"1": 0.747, "2": 0.744, "3": 0.748, "4": 0.8, "5": 0.811, "6": 0.844}, "thermal_diffusivity_at_300_k_mm2_per_s": 0.334, "by_temperature_w_per_m_k": {"100 K": 0.37, "150 K": 0.525, "200 K": 0.639, "250 K": 0.722, "300 K": 0.782, "400 K": 0.858, "500 K": 0.902, "600 K": 0.928}, "notes_on_the_results": {"cautions": ["In cell 6, some interpolated modes away from Γ are imaginary, and are left out."]}}, "minimum_thermal_conductivity": {"method": "Cahill and Pohl's formula, for comparison, with the speeds of sound from Voigt's averages of VASP's r²SCAN+rVV10 elastic constants. For those a learned potential proposed how the ions follow a strain.", "known_error": "For about 75 oxides and nitrides, the value at 300 K was a median 1.0 times the measured one, and 0.7 to 1.6 for eight in ten. Such cells' Young's moduli average about a fifth under the measured ones, so the speeds are probably a tenth low.", "longitudinal_and_transverse_speeds_km_per_s": [4.31, 2.33], "at_300_k_w_per_m_k": 0.82, "at_high_temperature_w_per_m_k": 0.89}, "thermodynamics": {"method": "Our harmonic sums over the same r²SCAN+rVV10 modes of our DFT code, at constant volume.", "known_error": "They weren't checked against measurements. They leave out anharmonicity, expansion, the glass transition and the configurational entropy.", "heat_capacity_j_per_g_k": {"100 K": 0.191, "150 K": 0.284, "200 K": 0.356, "250 K": 0.41, "300 K": 0.449, "400 K": 0.5, "500 K": 0.53, "600 K": 0.548}, "vibrational_entropy_at_300_k_j_per_k_and_mole_of_atoms": 20.6, "zero_point_energy_mev_per_atom": 68.0}, "vibrations": {"method": "Our sums over the same harmonic r²SCAN+rVV10 modes and Allen–Feldman diffusivities of our DFT code, with the cells pooled. A participation ratio is 1 where all atoms share a mode's energy equally.", "known_error": "They weren't checked against measurements. In four cells of various glasses, VASP's wavenumbers agreed within about 5 cm⁻¹ (root mean square). So small a cell describes the lowest band poorly, and overstates a localised mode's participation ratio.", "columns": ["per cent of the modes", "their mean diffusivity in mm²/s", "per cent of the conductivity at 300 K", "their mean participation ratio at Γ", "per cent of the infrared intensity at Γ, by the Born charges of every cell"], "by_wavenumber_per_cm": {"0 to 50": [2.8, 0.608, 6.8, 0.12, 0.3], "50 to 100": [8.4, 0.356, 11.7, 0.19, 1.4], "100 to 150": [8.1, 0.36, 11.2, 0.36, 2.3], "150 to 200": [8.5, 0.364, 11.5, 0.43, 3.6], "200 to 250": [8.9, 0.355, 11.4, 0.44, 6.0], "250 to 300": [8.8, 0.343, 10.3, 0.43, 8.3], "300 to 350": [7.7, 0.324, 8.1, 0.41, 8.7], "350 to 400": [7.0, 0.29, 6.2, 0.39, 8.0], "400 to 450": [6.4, 0.257, 4.7, 0.33, 9.1], "450 to 500": [6.0, 0.269, 4.2, 0.33, 10.9], "500 to 550": [5.0, 0.279, 3.3, 0.28, 7.8], "550 to 600": [4.7, 0.29, 3.0, 0.29, 8.7], "600 to 650": [4.5, 0.266, 2.4, 0.28, 9.9], "650 to 700": [3.4, 0.253, 1.5, 0.25, 5.9], "700 to 750": [2.9, 0.302, 1.4, 0.26, 2.9], "750 to 800": [2.7, 0.301, 1.1, 0.24, 2.0], "800 to 850": [2.3, 0.263, 0.8, 0.15, 2.3], "850 to 900": [1.5, 0.204, 0.3, 0.11, 1.4], "900 to 950": [0.4, 0.177, 0.1, 0.06, 0.3]}}, "dielectric_response": {"method": "Perturbation theory in r²SCAN+rVV10 by our DFT code, on a shifted 2×2×2 mesh, with the ions' part from the harmonic modes at Γ. One soft mode can dominate that part in a cell, so these are medians over every cell.", "known_error": "These weren't themselves checked against measurements. In 356 oxide cells both constants were a median 2% above those of a method in VASP, whose static constant erred by about 25% against measured oxides. That one was 1.6 to 1.8 times too high for five of nine films with much La or Zr, and only 0.4 to 0.6 of the four highest measured constants, those of Nb₂O₅, SrTa₂O₆, LaLuO₃ and a bismuth borate.", "electronic_dielectric_constant": 5.24, "static_dielectric_constant": 28.2, "mean_born_charges_e": {"Bi": 4.59, "O": -2.56, "Te": 4.4, "Ti": 5.16}}, "run_times": ["r²SCAN+rVV10 relaxation, perturbation theory with a field and Allen–Feldman sums in our DFT code, 6 runs (97 to 99 atoms): 606 to 695 s each on 16 vCPUs (AMD EPYC)."]}